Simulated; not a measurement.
{"formula": "RbLi3Hg4Br12", "space_group": "R32", "property": "electric field gradients and quadrupole couplings", "method": {"name": "r²SCAN+rVV10", "program": "dft", "known_error": "These runs use's own PAW data, which differ from the ground state's."}, "notes": ["The gradients are for atoms at rest. Vzz is the tensor's principal value of largest size. A coupling is the size of eQVzz/h, for the isotope's tabulated quadrupole moment Q (Stone, IAEA, INDC(NDS)-0833, 2021). A site's number counts its element's sites in the structure's order.", "Spin–orbit coupling is left out, which can move the gradients at and beside Hg. In our tests it moved some heavy elements' by next to nothing, and Bi's in Bi₂Se₃ by over half.", "The remaining notes are on the crystal's structure and ground state.", "The gap of a halide in r²SCAN+rVV10 is typically 25 to 35% too narrow, by our tests."], "structure": {"cell": {"a": 14.972, "c": 9.89}, "sites": [["Rb", "3a", 0, 0, 0], ["Li", "9d", 0.5633, 0, 0], ["Hg", "3b", 0, 0, 0.5], ["Hg", "9e", 0.4321, 0, 0.5], ["Br", "9e", 0.6023, 0, 0.5], ["Br", "9e", 0.83, 0, 0.5], ["Br", "18f", 0.0708, 0.2313, 0.1684]], "relaxed_in": "r²SCAN+rVV10", "starting_structure": "a calculated one from the Alexandria database"}, "values": {"sites": {"Rb": {"Vzz_1e21_V_per_m2": 1.78, "asymmetry": 0.0, "isotope": "87Rb", "quadrupole_coupling_size_MHz": 5.73, "highest_NQR_line_MHz": 2.87}, "Li": {"Vzz_1e21_V_per_m2": 0.012, "asymmetry": 0.13, "isotope": "7Li", "quadrupole_coupling_size_MHz": 0.012, "highest_NQR_line_MHz": 0.006}, "Hg1": {"Vzz_1e21_V_per_m2": 56.5, "asymmetry": 0.0, "Vzz_axis": "along c", "isotope": "201Hg", "quadrupole_coupling_size_MHz": 529, "highest_NQR_line_MHz": 264}, "Hg2": {"Vzz_1e21_V_per_m2": 50.0, "asymmetry": 0.02, "Vzz_axis": "along c", "isotope": "201Hg", "quadrupole_coupling_size_MHz": 468, "highest_NQR_line_MHz": 234}, "Br1": {"Vzz_1e21_V_per_m2": 39.3, "asymmetry": 0.29, "isotope": "79Br", "quadrupole_coupling_size_MHz": 293, "highest_NQR_line_MHz": 149}, "Br2": {"Vzz_1e21_V_per_m2": 39.8, "asymmetry": 0.25, "isotope": "79Br", "quadrupole_coupling_size_MHz": 297, "highest_NQR_line_MHz": 150}, "Br3": {"Vzz_1e21_V_per_m2": 35.5, "asymmetry": 0.09, "isotope": "79Br", "quadrupole_coupling_size_MHz": 265, "highest_NQR_line_MHz": 133}}}, "ground_state": {"method": "r²SCAN+rVV10", "program": "dft", "energy_above_hull_meV_per_atom": 93, "magnetic_order": "none"}, "notes_on_the_results": {"notes": ["We haven't compared a gradient at Hg1 and Hg2 with measurement, so the known error doesn't cover it."]}, "run_times": {"this_property": ["r²SCAN+rVV10 single point with electric field gradients (20 atoms, 4×4×4 k-mesh): 47 s on 4 vCPUs (Intel Xeon)."]}}